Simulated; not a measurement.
{"formula": "C16H10", "space_group": "P2_1/c", "property": "refractive index and optical absorption", "method": {"name": "r²SCAN+rVV10 by independent particles, moved to HSE06's gap, without excitons, local fields, phonons or spin–orbit coupling", "program": "dft", "known_error": "In our tests on three crystals of molecules or rare-gas atoms the refractive index was 6 to 9% too high, partly because their relaxed cells are denser than the measured ones."}, "notes": ["Local fields, which are strong in a molecule or a molecular ion, would lower the index most along its bonds, and can halve the birefringence.", "The onsets rest on HSE06's gap, which is too narrow in such crystals, and leave out excitons, which lower a real edge and so take back much of that error, or reverse it. In our two tests, that gap lay 0.3 and 0.4 eV above the measured edge of absorption.", "Coordinates of k are in the reciprocal axes of the conventional cell.", "The remaining notes are on the crystal's structure and ground state.", "In a crystal of molecules, the gap in r²SCAN+rVV10 was typically 35 to 45% narrower than by G₀W₀ in our tests."], "structure": {"cell": {"a": 6.471, "b": 5.932, "c": 14.202, "beta": 102.69}, "sites": [["C", "4e", 0.0013, 0.2149, 0.1656], ["C", "4e", 0.0962, 0.7112, 0.6037], ["C", "4e", 0.1163, 0.1453, 0.9067], ["C", "4e", 0.1618, 0.5706, 0.3757], ["C", "4e", 0.2113, 0.1478, 0.1761], ["C", "4e", 0.2577, 0.565, 0.6449], ["C", "4e", 0.2811, 0.2052, 0.4471], ["C", "4e", 0.4225, 0.0728, 0.4809], ["H", "4e", 0.0359, 0.6195, 0.8105], ["H", "4e", 0.1321, 0.624, 0.0785], ["H", "4e", 0.3252, 0.6241, 0.3854], ["H", "4e", 0.3384, 0.2623, 0.2076], ["H", "4e", 0.4205, 0.6178, 0.6512]], "relaxed_in": "r²SCAN+rVV10", "starting_structure": "a measured one from the Crystallography Open Database"}, "values": {"refractive_index_at_long_wavelengths": 2.07, "electronic_permittivity": 4.27, "refractive_index_at_589_nm": 2.29, "refractive_index_at_589_nm_by_polarisation": {"at 13° from c": 1.61, "along b": 2.43, "at 26° from a": 2.68}, "birefringence_at_long_wavelengths": 0.787, "birefringence_at_589_nm": 1.078, "abbe_number": 4.7, "onset_of_direct_absorption_at_1_per_μm_eV": 2.99, "onset_above_band_gap_eV": 0.03, "onset_of_direct_absorption_at_10_per_μm_eV": 3.05, "direct_absorption_at_589_nm_per_μm": 0, "efficiency_of_an_ideal_solar_cell_0.5_μm_thick_by_direct_absorption_percent": 4.6}, "ground_state": {"method": "r²SCAN+rVV10", "program": "dft", "energy_above_hull_meV_per_atom": 300, "magnetic_order": "none"}, "notes_on_the_results": {"notes": ["Every transition is moved up by 0.61 eV, which makes the least direct gap 2.99 eV, as in HSE06. The band gap in HSE06 is 2.96 eV, and without phonons nothing is absorbed between the two.", "The transition across r²SCAN+rVV10's least direct gap, at the zone-boundary point k = (0.5, 0, 0), is allowed: its Kane energy 2|p|²/m is 2.40 eV, as a mean over polarisations. Another strong transition lies only 0.06 eV higher, and isn't counted.", "Some polarisation reaches 1 per μm at 2.99 eV, and at 3.34 eV all of them do, a spread of 0.35 eV. The first polarisation lies at 28° from a and the last at 15° from c, 89° apart.", "Up to 10 eV, the mean ε₂, smoothed by 0.1 eV, has peaks of 9.3 at 3.2 eV, 5.7 at 5.4 eV and 1.0 at 7.5 eV.", "Sunlight (AM1.5G) offers 2.1 mA/cm² above the band gap of 2.96 eV, of which a film 500 nm thick on a mirror, with no reflection at its front, absorbs 1.9. With only the radiative loss of a perfect absorber with that gap, a film's efficiency would be 4.6%."]}, "run_times": {"this_property": ["HSE06 single point with band energies (52 atoms, 24 k-points, bands at 5 k-points): 23 s on 32 vCPUs (AMD EPYC).", "r²SCAN+rVV10 single point with independent-particle optics (52 atoms, 40 k-points, 20-point k-mesh for the optics, 202 bands, k·p interpolation between the k-points): 31 s on 16 vCPUs (AMD EPYC).", "r²SCAN+rVV10 single point with independent-particle optics (52 atoms, 40 k-points, 1 k-point for the optics, 68 empty bands): 16 s on 16 vCPUs (AMD EPYC).", "Together these used 25 vCPU-minutes."]}}